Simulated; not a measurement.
{"step": "Ru(dmbd)(CO)2* → Ru(dmbd)(CO)* + CO*", "abbreviations": {"dmbd": "2,3-dimethylbutadiene, C6H10"}, "face": "Ru(0001)", "about": "Part of a network of reactions for the thermal atomic layer deposition of Ru on itself. The slab was cut from the crystal at rev-vdW-DF2's lattice (a = 2.711, c = 4.276 Å), and is 6.4 Å thick, with its lowest 50% of atoms held. In rev-vdW-DF2's tests of this slab with Cl, CO and an adatom, a finer k-mesh than the energies' moved an energy of adsorption by up to 0.01 eV (0.5%), a wider cell (where the site was the same) by 0.01 eV (0.6%), and more held layers by 0.07 eV (3.3%), where the percentages are of those energies' mean size.", "method": "Plane-wave PAW DFT in our DFT code. rev-vdW-DF2 made the structures and vibrations, from starts that learned potentials proposed, and r²SCAN+rVV10, optB88-vdW and RPBE are single points on those structures. optB88-vdW is close kin to rev-vdW-DF2, so their agreement shows little, and RPBE has no dispersion, so it binds large fragments too weakly. A star marks what is adsorbed. Each fragment is alone in its cell on a clean face, where a film that grows is crowded and rough. Energies are electronic, with no zero-point energy unless they say so. The slab is Ru100, with its lowest 50 atoms held, in a cell of 1.59 nm² by 25 Å, with a dipole correction. Its k-mesh is 2×2 shifted for structures and 3×3 shifted for energies, which are extrapolated from a Gaussian smearing of 0.2 eV. Each energy had a search for lower electronic states. rev-vdW-DF2's also tested for a magnet, and the other methods have spin only where it found one. Wavenumbers are with the slab held still, so by the reduced mass the stretch of a bond to one of its atoms is too low, by up to about half where that atom is much the lighter. Reactants and products are each at their lowest found, and apart, from runs that aren't among those timed here. Atoms count as bonded within 1.22 times the sum of their covalent radii plus 0.1 Å, and hollows of different stacking aren't told apart.", "search": "The learned potential PET-MAD began 18 scans and 40 guesses with the bonds half made, and refined the lowest, which it also tried at 24 other places. Another learned potential climbed from 32 copies of the lowest tops. DFT tried 4 of the lowest paths, and a lower one may exist. Moves between sites and conformers are taken to be faster than the step. One calculator jumped between all these structures, which is the likely cause of any warning on its trajectory's energy.", "known_errors": ["Against 15 barriers of small molecules on Ru, Rh, Ir and NiAl, derived from measurements (three are those of functionals that match molecular beams, one of them RPBE), the mean absolute error was 0.41 eV (46% of the mean size) in rev-vdW-DF2, 0.50 (55%) in r²SCAN+rVV10, 0.35 (39%) in optB88-vdW and 0.16 (18%) in RPBE. On average rev-vdW-DF2 put the 7 from the gas 0.56 eV (77%) too low, the 5 splittings on the surface 0.29 eV (31%) too low and the 3 recombinations 0.28 eV (22%) too high. In rev-vdW-DF2, 29 differences between them of over 0.2 eV (0.87 on average) were 58% off, and 86% had the right sign. So rev-vdW-DF2 missed our pass mark (0.2 eV and 25%, with differences under 50% off and 85% right in sign). RPBE met it. Trends between faces are barely tested. No measured case had a halogen, a precursor or a large ligand, or was on Mo or a silicide.", "In all 26 whole reactions that were checked against tabulated enthalpies (of metal halides, carbonyls and RuO₄), all four methods put the way from the gaseous precursor to the film too far uphill, by a mean 1.6 to 1.9 eV a molecule (47% to 57% of the mean size). Their spread doesn't show this error, and how it's shared among the steps is unknown.", "A random 162 steps were searched again on PET-MAD alone, about three times as hard and from another seed. In rev-vdW-DF2 its top was over 0.1 eV lower (about 14% of a typical barrier) in 24, and that much higher in 11. Only 10 of the lower ones were converged saddles that lead to the products, and those were at most 0.5 eV lower.", "As a test of the program alone, VASP made r²SCAN+rVV10 single points on the same structures for 1099 steps of smaller fragments without spin. Its barriers differed from our DFT code's by a mean 0.004 eV (0.6% of their mean size), and by at most 0.03."], "outcome": "The top is a saddle that was converged on DFT's forces, with a negative curvature along its mode. DFT relaxations from its two sides gave the structures before and after it. Those could stop at 0.05 eV/Å, so either may be a shelf and no true minimum.", "top_above_the_reactants_eV": {"rev-vdW-DF2": 0.44, "r²SCAN+rVV10": 0.5, "optB88-vdW": 0.29, "RPBE": 0.04, "range": "0.46 eV, 145% of their mean size (0.21 eV without RPBE)"}, "reaction_energy_eV": {"rev-vdW-DF2": -0.05, "r²SCAN+rVV10": -0.13, "optB88-vdW": -0.12, "RPBE": 0.03, "range": "0.16 eV, of values near zero (0.08 eV without RPBE)", "signs": "too near zero to tell"}, "rates": {"about": "By transition-state theory, at kT/h over the highest in free energy of the top and the two sides, with no tunnelling, diffusion or count of equivalent paths. Where two fragments meet, a constant is per site, and is to be multiplied by both coverages. The adsorbate's atoms vibrate harmonically on a rigid slab, with imaginary modes and those under 50 cm⁻¹ raised to that, which understates the entropy of what is loosely bound.", "°C": [200, 300, 400], "forward": {"rev-vdW-DF2_zero_point_change_to_the_top_eV": -0.01, "rev-vdW-DF2_prefactor_over_the_top_at_300_°C_per_s": "9.0e+13", "log10_rate_constant_per_s": {"rev-vdW-DF2": [9.2, 10.1, 10.7], "r²SCAN+rVV10": [8.6, 9.6, 10.3], "optB88-vdW": [10.9, 11.4, 11.9], "RPBE": [13.0, 13.1, 13.1], "range": [4.4, 3.5, 2.8], "range_without_RPBE": [2.3, 1.8, 1.6]}}, "backward": {"rev-vdW-DF2_zero_point_change_to_the_top_eV": 0.08, "rev-vdW-DF2_prefactor_over_the_top_at_300_°C_per_s": "5.7e+12", "log10_rate_constant_per_s": {"rev-vdW-DF2": [6.6, 7.7, 8.5], "r²SCAN+rVV10": [5.2, 6.5, 7.4], "optB88-vdW": [7.5, 8.5, 9.1], "RPBE": [11.3, 11.4, 11.5], "range": [6.1, 4.9, 4.1], "range_without_RPBE": [2.3, 2.0, 1.7]}}}, "in_rev-vdW-DF2": {"apart": {"Ru(dmbd)(CO)2*": "Ru to 3 Ru; C to 3 Ru (×2); O to 1 Ru (×2)", "Ru(dmbd)(CO)*": "Ru to 3 Ru; C to 1 Ru (×2); C to 2 Ru", "CO*": "C to 1 Ru"}, "along_the_path": {"before": {"eV_against_the_top_on_the_structures_mesh": -0.07, "parting_Ru1–C18_Å": 2.43, "bonded": "Ru to 3 Ru; C to 1 Ru (×2)"}, "top": {"eV_against_the_top_on_the_structures_mesh": 0.0, "parting_Ru1–C18_Å": 3.05, "bonded": "Ru to 4 Ru; C to 1 Ru (×2)"}, "after": {"eV_against_the_top_on_the_structures_mesh": -0.23, "parting_Ru1–C18_Å": 3.75, "bonded": "Ru to 3 Ru; C to 1 Ru (×2)"}}, "at_the_top": {"bonds_to_the_slab_Å": {"Ru1–Ru(s)": [2.57, 2.61, 3.08, 3.12], "C18–Ru(s)": [1.88], "C20–Ru(s)": [2.06]}, "own_bonds_Å": {"Ru1–C2": 2.18, "Ru1–C5": 2.2, "C2–C5": 1.43, "C5–C6": 1.5, "Ru1–C10": 2.22, "C5–C10": 1.44, "Ru1–C11": 2.19, "C10–C11": 1.43, "C10–C14": 1.5, "C18–O19": 1.17, "Ru1–C20": 1.96, "C20–O21": 1.2}, "bader_charge_e": -0.37, "bader_charges_e": {"Ru1": 0.47, "C2": -0.15, "C5": -0.06, "C6": 0.04, "C10": -0.06, "C11": -0.15, "C14": 0.03, "C18": 0.79, "O19": -1.13, "C20": 0.68, "O21": -1.12}, "work_function_eV": {"clean": 5.29, "with_it": 4.71}, "d_band_centre_of_the_bonded_atoms_when_clean_eV": -1.46, "largest_move_of_a_slab_atom_Å": 0.22, "wavenumbers_cm-1": "36i 35 39 50 53 66 95 119 124 152 160 176 191 232 302 343 344 348 375 395 405 439 442 443 458 471 494 558 694 713 734 883 894 913 969 981 988 1006 1015 1171 1259 1326 1363 1367 1386 1419 1428 1444 1449 1454 1463 1690 1879 2936 2938 2993 3001 3005 3020 3052 3056 3064 3112", "structure_Å": "Ru1 0.00 0.00 2.17; C2 0.68 -1.87 3.06; H3 0.29 -2.85 2.75; H4 1.78 -1.82 3.02; C5 -0.08 -1.16 4.04; C6 -1.29 -1.80 4.65; H7 -1.00 -2.29 5.59; H8 -2.10 -1.09 4.87; H9 -1.69 -2.58 3.98; C10 0.33 0.18 4.36; C11 1.44 0.72 3.65; H12 1.64 1.79 3.76; H13 2.32 0.11 3.41; C14 -0.49 1.04 5.29; H15 -0.34 0.70 6.33; H16 -0.19 2.09 5.23; H17 -1.57 0.97 5.08; C18 -0.19 3.04 1.97; O19 -0.27 3.49 3.04; C20 -1.96 -0.02 2.03; O21 -2.94 0.03 2.72; Ru(s) -0.08 -2.28 0.04; Ru(s) -1.48 0.00 0.03; Ru(s) -0.07 2.38 0.22; Ru(s) 1.34 -0.01 -0.02"}}, "notes": ["Whatever has over nine atoms other than H is in a wider cell than the rest. Each energy is taken against its own cell's clean slab."], "run_times": ["a search for a fragment's poses with the learned potential PET-MAD (121 atoms): 446 s on 16 vCPUs (AMD EPYC).", "a search for a step's saddles with the learned potential PET-MAD (121 atoms): 671 s on 16 vCPUs (AMD EPYC).", "rev-vdW-DF2 search for a saddle and its ends in our DFT code, with the learned potential PET-MAD choosing the steps, 2 runs (121 atoms): 990 to 1,571 s each on 16 vCPUs (AMD EPYC).", "rev-vdW-DF2 relaxation of a slab in our DFT code (100 atoms): 82 s on 16 vCPUs (AMD EPYC).", "rev-vdW-DF2 single point on a slab in our DFT code, with a search for lower electronic states, 3 runs (100 to 121 atoms): 47 to 1,084 s each on 16 vCPUs (AMD EPYC).", "r²SCAN+rVV10 single point on a slab in our DFT code, with a search for lower electronic states, 2 runs (100 to 121 atoms): 266 to 308 s each on 16 vCPUs (AMD EPYC).", "optB88-vdW single point on a slab in our DFT code, with a search for lower electronic states, 2 runs (100 to 121 atoms): 78 to 177 s each on 16 vCPUs (AMD EPYC).", "RPBE single point on a slab in our DFT code, with a search for lower electronic states, 2 runs (100 to 121 atoms): 54 to 76 s each on 16 vCPUs (AMD EPYC).", "searches for saddles and their ends with a learned potential, and not DFT (121 atoms): 18 s on one shared H100.", "rev-vdW-DF2 force constants of an adsorbate by finite differences in our DFT code, 4 runs (121 atoms): 816 to 1,801 s each on 16 vCPUs (AMD EPYC)."]}